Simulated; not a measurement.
{"material": "amorphous Al₂O₃", "defect": "electrons trapped by the film itself, singly and as a closed-shell pair", "method": "These results are calculated by density functional theory, in the hybrid HSE06 unless a key names another functional. The film is modelled by 6 periodic cells, with no surface, which were chosen from 8 for a low energy and a wide gap. First the learned potential PET-MAD-S 1.6 quenched them from the melt at about 60 K/ps, with springs to keep hot anions from pairing. r²SCAN then aged each by keeping whichever of over 100 local disturbances lowered it, and r²SCAN+rVV10 relaxed it to zero stress. Plain r²SCAN then relaxed its atoms once more. Each site is one cell, with the deepest trap that was found in it at each charge. A pair can lie elsewhere than a single carrier, or switch several bonds, so U needn't be one trap's. Our plane-wave PAW DFT code relaxed each charge at fixed volume and spin, first in r²SCAN (500 eV) from distorted starts and from the neighbouring charges' structures, and then in HSE06 (450 eV) from the best of those, at the k-point (¼, ¼, ¼), with Γ too for the band edges. Spin–orbit coupling and zero-point motion are left out. Charged cells have Kumagai and Oba's correction, and vertical levels that of Gake et al., both in our own code, with the film's dielectric constants from perturbation theory in r²SCAN, at Γ in one to three of its cells.", "known_error": "In our tests, mostly on vacancies, H and main-group guests in oxides and nitrides, a site's thermodynamic level in HSE06 moved by 0.05 eV in VASP at the same structures (root mean square), by 0.2 in a cell four times as large, and by 0.2 with 60% more starts, which moved a mean of six sites by 0.1. Most hardly moved, and a few by 1 eV or more. Those starts moved HSE06's vertical levels by 0.4 eV, and formation energies in both HSE06 and r²SCAN by 0.2, apart from two sites in Si₃N₄. Where we compared them, HSE06's gaps of such cells lay from about 1.5 eV under measured ones (SiO₂ and AlN) to about 1 over (Nb₂O₅), so whether a level near an edge is in a real film's gap isn't settled.", "check_against_measurements": "In HSE06, eleven vertical levels in amorphous oxides were 0.9 eV from measured absorption, photoemission and detrapping energies (root mean square), which misses our bar of 0.6, though an absorption also has the attraction that these leave out. The error in a change was 1.2 eV, against 2.1 for predicting none. HSE06's thermodynamic levels in two silicate glasses failed against redox potentials in melts: under 80% of pairs were in order, and changes were worse than predicting none. A melt compensates each charge and these cells don't, and the errors follow the defect's charge, by about 1 eV for each unit.", "definitions": "A level is the Fermi level at which two relaxed charges are equal in energy, whatever barrier lies between them. A vertical level keeps the atoms of its first charge, and has no attraction between electron and hole. Each method's edges are its own highest filled and lowest empty levels of the same cell with nothing added. They can be tail states, and they and the film's own traps can lie on the miscoordinated atoms that a fast quench leaves. U is the level at which a charge gains an electron less that at which it loses one. A carrier counts as spread if under about half of it lies in a sphere of 15 atoms' volume. So small a cell can't hold a shallow, hydrogen-like state. A state with no unpaired electron is spin-restricted. Each method has its own state of each charge, which is the lowest that it found, except that one with a spread carrier has to be 0.7 eV lower to count. Charges that weren't tried can be lower, as the film itself can trap further carriers. A bond is any contact within 0.45 Å of the covalent radii's sum that no third atom bridges at over 80°. An atom's spin or share is that in its Voronoi cell.", "charges_tried": ["0", "−1", "−2"], "site": "1 of 6", "the_host_cells_atoms_by_number_of_bonds_in_r2scan": {"Al": {"4": 16, "5": 25, "6": 3}, "O": {"3": 57, "4": 9}}, "structure_before_relaxing_made_from_the_r2scan_host": {"lattice_angstrom": [[10.449, 0.259, -0.019], [0.262, 10.756, 0.165], [-0.018, 0.166, 10.526]], "positions_angstrom": {"Al1": [6.58, 10.98, 6.12], "Al2": [1.52, 3.31, 2.31], "Al3": [10.37, 10.93, 10.51], "Al4": [8.77, 9.14, 6.63], "Al5": [0.96, 8.06, 4.69], "Al6": [7.98, 6.15, 5.68], "Al7": [7.41, 5.79, 0.95], "Al8": [1.61, 1.05, 4.25], "Al9": [8.69, 9.91, 3.99], "Al10": [6.87, 8.11, 9.58], "Al11": [3.22, 6.97, 6.41], "Al12": [0.59, 3.12, 9.96], "Al13": [7.49, 10.69, 8.89], "Al14": [1.97, 8.17, 0.34], "Al15": [7.81, 3.78, 6.49], "Al16": [9.69, 1.61, 2.25], "Al17": [3.84, 7.44, 8.91], "Al18": [6.01, 8.2, 6.85], "Al19": [8.77, 5.45, 8.91], "Al20": [4.64, 2.1, 4.0], "Al21": [2.36, 0.94, 8.54], "Al22": [9.95, 7.95, 9.27], "Al23": [9.3, 7.01, 3.03], "Al24": [0.28, 5.63, 0.72], "Al25": [6.92, 1.86, 1.5], "Al26": [3.53, 3.02, 10.41], "Al27": [8.29, 2.46, 8.82], "Al28": [2.07, 0.73, 1.0], "Al29": [0.48, 2.52, 6.94], "Al30": [1.43, 8.69, 7.69], "Al31": [2.34, 6.33, 3.1], "Al32": [4.79, 7.46, 1.51], "Al33": [3.37, 9.71, 3.6], "Al34": [5.03, 2.28, 7.23], "Al35": [3.55, 10.23, 6.75], "Al36": [7.92, 4.07, 3.42], "Al37": [2.69, 4.0, 5.0], "Al38": [4.94, 5.2, 5.42], "Al39": [5.03, 4.35, 2.28], "Al40": [3.0, 4.25, 7.91], "Al41": [9.11, 1.53, 5.36], "Al42": [6.05, 3.78, 9.64], "Al43": [5.94, 10.16, 3.1], "Al44": [8.3, 9.64, 1.15], "O45": [1.94, 4.58, 3.37], "O46": [7.37, 9.26, 7.85], "O47": [2.87, 2.28, 4.47], "O48": [5.61, 1.81, 5.51], "O49": [8.24, 3.07, 4.85], "O50": [7.26, 5.09, 9.97], "O51": [0.45, 1.38, 5.6], "O52": [5.01, 6.96, 5.99], "O53": [10.07, 8.86, 7.75], "O54": [2.48, 8.13, 3.67], "O55": [6.75, 4.95, 2.36], "O56": [8.8, 0.74, 9.12], "O57": [8.7, 5.3, 7.07], "O58": [3.09, 5.77, 5.11], "O59": [8.58, 5.74, 4.06], "O60": [0.42, 1.44, 0.49], "O61": [3.13, 1.2, 10.1], "O62": [4.38, 0.35, 3.52], "O63": [6.9, 3.4, 7.97], "O64": [2.2, 10.81, 2.81], "O65": [1.96, 10.34, 7.85], "O66": [0.55, 2.14, 3.14], "O67": [9.4, 3.76, 9.33], "O68": [7.03, 10.84, 1.94], "O69": [7.63, 7.79, 6.01], "O70": [8.44, 10.92, 6.26], "O71": [6.68, 4.94, 5.61], "O72": [0.93, 1.95, 8.52], "O73": [2.21, 3.86, 9.5], "O74": [0.57, 3.97, 1.0], "O75": [9.1, 6.2, 1.45], "O76": [1.55, 7.63, 6.25], "O77": [3.39, 8.48, 7.52], "O78": [3.28, 6.01, 8.01], "O79": [5.64, 2.51, 2.51], "O80": [9.16, 0.23, 1.28], "O81": [1.66, 3.81, 6.61], "O82": [7.11, 9.7, 10.31], "O83": [8.29, 7.22, 9.16], "O84": [4.59, 4.06, 4.02], "O85": [6.38, 7.2, 0.72], "O86": [4.09, 6.06, 2.31], "O87": [1.51, 6.75, 1.33], "O88": [4.86, 3.98, 0.5], "O89": [5.26, 9.76, 6.36], "O90": [4.51, 3.19, 8.81], "O91": [9.11, 2.58, 7.05], "O92": [0.46, 6.75, 3.66], "O93": [5.56, 7.6, 8.55], "O94": [9.7, 9.16, 10.57], "O95": [8.35, 2.8, 2.16], "O96": [4.81, 8.87, 2.59], "O97": [3.57, 1.15, 7.28], "O98": [8.56, 8.64, 2.68], "O99": [4.19, 3.9, 6.51], "O100": [6.98, 2.36, 10.28], "O101": [3.71, 7.99, 10.61], "O102": [1.62, 10.07, 10.91], "O103": [6.21, 0.95, 7.76], "O104": [2.65, 10.26, 5.2], "O105": [9.19, 0.72, 3.74], "O106": [2.79, 2.45, 1.48], "O107": [7.01, 10.05, 4.48], "O108": [9.82, 9.03, 5.05], "O109": [10.35, 6.18, 9.54], "O110": [1.44, 7.9, 9.27]}}, "gap_in_hse06_ev": 5.67, "gap_in_r2scan_ev": 4.57, "levels": [{"charges": "0/−1", "above_valence_edge_in_hse06_ev": 5.94, "below_conduction_edge_in_hse06_ev": -0.27, "above_valence_edge_in_r2scan_ev": 5.06, "notes_on_hse06": ["Here it lies above the conduction edge, so charge −1 is at best metastable."]}, {"charges": "−1/−2", "above_valence_edge_in_hse06_ev": 5.55, "below_conduction_edge_in_hse06_ev": 0.12, "above_valence_edge_in_r2scan_ev": 4.76, "notes_on_hse06": ["Here neither charge is the lowest anywhere in the gap."]}, {"charges": "0/−2", "above_valence_edge_in_hse06_ev": 5.75, "below_conduction_edge_in_hse06_ev": -0.07, "above_valence_edge_in_r2scan_ev": 4.91, "notes_on_hse06": ["Here it lies above the conduction edge, so charge −2 is at best metastable."]}], "vertical_levels": [{"from_charge": "−1", "to_charge": "0", "above_valence_edge_in_hse06_ev": 4.03, "below_conduction_edge_in_hse06_ev": 1.64}, {"from_charge": "−2", "to_charge": "−1", "above_valence_edge_in_hse06_ev": 2.67, "below_conduction_edge_in_hse06_ev": 3.0}], "u_by_charge_in_hse06_ev": {"−1": -0.39}, "states_in_hse06": [{"charge": "0", "unpaired_electrons": 0, "lowest_of_the_charges_tried_at_fermi_levels": "throughout the gap", "unpaired_electrons_tried_in_either_method": [0], "starts": {"HSE06": 1, "r²SCAN": 3}, "largest_force_ev_per_angstrom": 0.013}, {"charge": "−1", "unpaired_electrons": 1, "carriers": "bound", "correction_included_in_hse06_ev": 0.2, "atoms_with_most_spin": [{"atom": "Al14", "spin": 0.39, "bonds": "O at 1.78, O at 1.85, O at 1.88, O at 1.94 Å"}], "other_minima": [{"uncorrected_energy_over_this_in_hse06_ev": 0.32, "unpaired_electrons": 1}], "unpaired_electrons_tried_in_either_method": [1], "starts": {"HSE06": 6, "r²SCAN": 13}, "largest_force_ev_per_angstrom": 0.019, "relaxed_positions_of_atoms_that_moved_over_0.15_angstrom": {"Al14": [2.06, 8.3, 0.42], "Al21": [2.26, 0.7, 8.71], "O65": [1.9, 10.29, 7.72], "O97": [3.51, 1.05, 7.4], "O102": [1.65, 10.3, 10.49]}}, {"charge": "−2", "unpaired_electrons": 0, "carriers": "bound", "correction_included_in_hse06_ev": 0.85, "shortest_new_or_shortened_unbridged_contacts_between_the_films_cations": ["Al14–Al17 at 2.62 Å"], "trapped_pairs": [{"what": "a pair of electrons", "mainly_on": [{"atom": "Al17", "share": 0.39, "bonds": "O at 1.80, O at 1.82, O at 1.88, Al at 2.62 Å"}, {"atom": "Al14", "share": 0.18, "bonds": "O at 1.79, O at 1.79, O at 1.91, O at 2.00, Al at 2.62 Å"}]}], "unpaired_electrons_tried_in_either_method": [0], "starts": {"HSE06": 1, "r²SCAN": 20}, "largest_force_ev_per_angstrom": 0.023, "relaxed_positions_of_atoms_that_moved_over_0.15_angstrom": {"Al14": [2.31, 8.22, 0.26], "Al21": [2.26, 0.67, 8.69], "Al29": [0.57, 2.4, 6.97], "Al31": [2.3, 6.35, 2.95], "Al32": [4.75, 7.59, 1.73], "Al33": [3.34, 9.55, 3.33], "Al34": [4.89, 2.15, 7.21], "Al43": [6.0, 10.07, 3.24], "O48": [5.51, 1.68, 5.48], "O54": [2.49, 7.99, 3.8], "O58": [3.14, 5.65, 5.23], "O62": [4.34, 0.28, 3.28], "O64": [2.06, 10.78, 2.75], "O65": [1.88, 10.26, 7.7], "O76": [1.49, 7.49, 6.3], "O96": [5.25, 8.53, 3.13], "O97": [3.49, 1.01, 7.38], "O101": [3.42, 8.98, 12.05], "O102": [1.63, 10.25, 10.53], "O107": [7.11, 10.13, 4.57], "O110": [1.31, 7.98, 9.35]}}]}